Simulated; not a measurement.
{"formula": "Sr2Ca2Mn3TiO12", "space_group": "Pm", "property": "effective masses", "method": {"name": "r²SCAN+U without spin–orbit coupling or phonons, as the bare bands' conductivity masses, averaged over each edge's carriers at 300 K", "program": "The DFT code and BoltzTraP2 26.3.1", "known_error": "We have no test on magnets, whose masses depend strongly on the functional and the U."}, "notes": ["A carrier's mass is the harmonic mean over directions.", "The distance to the next band is the least at one k-point, among the states within 0.1 eV of the edge.", "The moments are held in their order, which a real crystal may have lost at 300 K. Another order, even of nearly the same energy, can halve or double a heavy mass.", "These masses can depend strongly on the U, and with the same U two codes differed by a quarter in one of our tests. Real carriers in such a crystal may hop as small polarons, which are left out.", "The remaining notes are on the crystal's structure and ground state.", "In our tests on oxides, the gap in r²SCAN with a U missed measured ones by 0.5 eV on average, and was about as often too wide as too narrow.", "r²SCAN+U can choose the wrong magnetic order, or give one to a crystal that really has none."], "caution": "Some of these results are doubtful; see the notes after them.", "structure": {"cell": {"a": 7.58, "b": 7.583, "c": 7.582, "beta": 90.05}, "sites": [["Sr", "1a", 0.0003, 0, 0.0001], ["Sr", "1a", 0.5037, 0, 0.5072], ["Sr", "1b", -0.0123, 0.5, -0.0005], ["Sr", "1b", 0.4829, 0.5, 0.0015], ["Ca", "1a", 0.0154, 0, 0.5047], ["Ca", "1a", 0.4929, 0, 1.0009], ["Ca", "1b", -0.0017, 0.5, 0.5073], ["Ca", "1b", 0.4864, 0.5, 0.5083], ["Mn", "2c", 0.2457, 0.2508, 0.2558], ["Mn", "2c", 0.2452, 0.2504, 0.7515], ["Mn", "2c", 0.7457, 0.2494, 0.7514], ["Ti", "2c", 0.746, 0.2494, 0.2569], ["O", "1a", 0.2659, 0, 0.2779], ["O", "1a", 0.2555, 0, 0.7286], ["O", "1a", 0.7152, 0, 0.2214], ["O", "1a", 0.7221, 0, 0.7913], ["O", "1b", 0.2204, 0.5, 0.2335], ["O", "1b", 0.2307, 0.5, 0.7716], ["O", "1b", 0.7686, 0.5, 0.289], ["O", "1b", 0.7609, 0.5, 0.7104], ["O", "2c", 0.0003, 0.2287, 0.2379], ["O", "2c", 0.2177, 0.2741, 0.5041], ["O", "2c", 0.2743, 0.2245, 0.0026], ["O", "2c", 0.4911, 0.2768, 0.2803], ["O", "2c", 0.495, 0.2689, 0.7249], ["O", "2c", 0.7289, 0.279, -0.0016], ["O", "2c", 0.7723, 0.2107, 0.5083], ["O", "2c", 0.9967, 0.2373, 0.7716]], "relaxed_in": "r²SCAN+U (U = 1.7 eV on Mn and 1.4 eV on Ti)", "starting_structure": "a calculated one from the Materials Project"}, "values": {"electron_mass_mₑ": 0.56, "electron_masses_by_direction_mₑ": {"along b": 0.35, "along c": 0.41, "along a": 9.9}, "electron_density_of_states_mass_mₑ": 1.6, "effective_density_of_conduction_states_at_300_K_per_cm3": 4.9e+19, "distance_to_the_next_conduction_band_of_its_spin_eV": 0.0, "hole_mass_mₑ": 2.4, "hole_masses_by_direction_mₑ": {"along a": 1.4, "along b": 2.7, "along c": 5.8}, "hole_density_of_states_mass_mₑ": 3.4, "effective_density_of_valence_states_at_300_K_per_cm3": 1.6e+20, "distance_to_the_next_valence_band_of_its_spin_eV": 0.0}, "ground_state": {"method": "r²SCAN+U", "program": "dft", "energy_above_hull_meV_per_atom": 34, "magnetic_order": "antiferromagnetic"}, "notes_on_the_results": {"notes": ["The gap of these bands, 1.07 eV, is well under HSE06's, 2.10, but HSE06 can overstate the gaps of such compounds, so either may be the nearer.", "The magnetic cell is twice as large as the crystal's primitive cell. That folds the bands, so the next band can be the same one, brought from another wavevector."]}, "run_times": {"this_property": ["r²SCAN+U single point with band energies, 10 runs (80 atoms, 48 k-points, spin-polarised): from 3.7 min (bands at 26 k-points) to 30 min (bands at 156 k-points) on 16 vCPUs, summing to 2.6 h.", "BoltzTraP2, band interpolation and Boltzmann transport (80 atoms, 48 bands, 660 irreducible k-points): 18 s on 4 vCPUs (Intel Xeon).", "Together these used 41 vCPU-hours."]}}